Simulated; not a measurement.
{"property": "binding of a point defect to a dislocation", "host": "InP", "host_structure": "zinc-blende", "dislocation": "90° Shockley partial", "burgers_vector": "1/6⟨112⟩, 2.41 Å long", "line": "⟨110⟩", "glide_plane": "{111}", "core": "In core", "form": "glide set, with the double-period reconstruction", "defect": "Te in place of P", "series": ["Substitutes for P, and its vacancy, at the 90° Shockley partial (In core; double period) in InP, by defect", "Te in place of P at the dislocations of InP, by dislocation"], "definition": "The defect's energy in the perfect crystal less that at its best place found at the core, each over the same cell without it, so that a positive value means attraction. The defect is defined by the atoms added and removed, and may take any shape. The main value has the Fermi level 64% of the way up each method's own gap, which is about as near to the middle as the clean cores stay neutral in HSE06, and on each side the charge that HSE06 makes stable there, among those found. The cores' own bands keep their filling.", "cell": "A periodic cell of 576 atoms, 16.7 Å long along the line, has two straight dislocations of opposite sign, joined by a ribbon of intrinsic stacking fault. Each lies 20 Å from the nearest other, and the cell was strained to cancel its mean stress, except along the line. The two cores are chemically unlike, and can carry opposite charges, which shifts each one's electrostatic potential. One dislocation takes the defect.", "method": "Plane-wave PAW DFT in our DFT code, at 0 K, with no vibrations or spin–orbit coupling. Every run has a cutoff of 330 eV (the middle of its fade, and below the program's default for many elements) and Gaussian smearing of 0.01 eV. r²SCAN relaxed the structures, at its own lattice. The values in HSE06 and a dielectric-dependent r²SCAN hybrid (10.3% exact exchange, which is 1/ε∞ in r²SCAN) are single points on those. Each supercell's energy follows our DFT code's search for lower electronic states, magnetic ones included. The reference is a perfect supercell of 576 atoms with the same length along the line. Forces are under 0.02 eV/Å, at the k-point (¼, ¼, ¼). Charged cells have Kumagai and Oba's correction, with r²SCAN's static permittivity (a mean of 12.7), and the two cells are aligned by the potential at the atoms farthest from the cores. A charge counts only where our own test finds its carriers bound to the defect, and not spread through the cell or along a core. A carrier that only a hybrid's own relaxation would trap is missed.", "search": "At the core the learned potential PET-MAD made 66 relaxations, from unlike sites and from random leaps. At each charge of the main search another learned potential relaxed 46 starts. DFT relaxed 15 structures: the lowest of those and some sites picked for their strain or bonding, and at other charges its own lowest and some with a bond opened. The perfect crystal was searched likewise, with 3 in DFT.", "known_errors": "This kind of calculation missed its small check against measurements. In Si, r²SCAN binds neutral O 44% and neutral B 90% more strongly than measured, and neutral Au 53% more weakly, though measurements average over sites. A weaker check of sites, mostly against images of nitride alloys, passed with 9 of 10: in eight cases in GaN, AlN and diamond (four from one experiment) r²SCAN puts the solute on the observed side of the core, as its size alone would, and in GaN it picks the dislocation that gathers more Al, but not the one that gathers more Mg. Binding energies in other hosts, and the charge levels, are unchecked. In 15 repeats, a cell with 1.8 times the atoms changed r²SCAN's binding by 0.025 eV (3%) on average, and by up to 0.08 eV (20%) for a charged dopant in GaAs. In 5, a longer line changed it by 0.016 eV (1%) on average. In 29 random cases, two searches from different seeds, one twice as wide and neither with exchanges of atoms, gave main values within 0.05 eV in 25. For a vacancy and an interstitial in SiC they differed by 0.6 and 0.7 eV (19 and 66%). In 6 cases the energy at some charge differed by over 0.1 eV, so the other charges and the levels are less sure. On 67 bindings in 14 semiconductors, r²SCAN in VASP differed by 0.024 eV (2%) on average, and at most by 0.18 eV (43%), for Cu in InP. That leaves out five in which VASP ended in another spin state, and those in which it gave no value. In 58 tests of r²SCAN, PBEsol and RPBE on small cells, these settings gave forces within 0.5% of those at 600 eV with the default cores.", "doubts": ["A charged defect's binding here includes the electrostatic potential of a charged line, which depends on the distance to the other core, and in a real crystal on its screening."], "charge": {"at_the_core": 1, "in_the_perfect_crystal": 1}, "binding_energy_eV": {"r²SCAN": 0.54, "HSE06": 0.56, "dielectric-dependent r²SCAN hybrid": 0.57}, "agreement": "All find attraction. They span 0.03 eV, or 5% of their mean size.", "by_charge": {"+2": {"r²SCAN at the core": "4 In at 2.90–3.03 Å, 1.0 μB, but not stable while the clean core is neutral, so the core itself may hold these carriers", "r²SCAN in the perfect crystal": "not calculated"}, "+1": {"r²SCAN at the core": "4 In at 2.90–3.04 Å, 0.0 μB", "r²SCAN in the perfect crystal": "4 In at 2.86 Å, 0.0 μB", "binding_eV": {"r²SCAN": 0.54, "HSE06": 0.56}}, "0": {"r²SCAN at the core": "leaves electrons in a band", "r²SCAN in the perfect crystal": "leaves electrons in a band"}, "−1": {"r²SCAN at the core": "leaves electrons in a band", "r²SCAN in the perfect crystal": "leaves electrons in a band"}}, "charge_levels": {"about": "Transitions between the charges that count, in eV above the perfect crystal's valence edge, so with no shallow, hydrogen-like ones. HSE06 has only the charges that r²SCAN makes stable in or near its gap, at the core or in the crystal. The core's are given only within the window in which the clean core stays neutral, as judged by the clean array's bands and by opening a bond to trap two carriers.", "r²SCAN": {"crystal's_gap": 1.03, "in_the_perfect_crystal": "none found", "window": [0.54, 1.03], "at_the_core": "none found", "binding_eV_with_the_Fermi_level_at_the_window's_ends": [0.54, 0.54]}, "HSE06": {"crystal's_gap": 1.36, "in_the_perfect_crystal": "none found", "window": [0.82, 1.35], "at_the_core": "none found", "binding_eV_with_the_Fermi_level_at_the_window's_ends": [0.56, 0.56]}}, "by_place": {"about": "r²SCAN's binding at each unlike place that it relaxed, with the charge +1 there and in the perfect crystal.", "columns": ["x from the core's middle (Å)", "y", "the clean site's volume (% over the crystal's)", "nearest atoms", "binding (eV)"], "rows": [[-2.6, -3.2, 7.4, "4 In at 2.90–3.04 Å", 0.54], [0.6, 0.0, 0.6, "4 In at 2.83–2.95 Å", 0.5], [1.0, -3.3, 4.0, "4 In at 2.87–2.98 Å", 0.43], [-4.8, -0.1, -2.9, "4 In at 2.81–2.90 Å", 0.32], [-11.2, -10.3, 0.1, "4 In at 2.86 Å", -0.02, "between the dislocations"]]}, "structures_in_r²SCAN": {"about": "Of the main states. Atoms are given in Å from the guest, with z along the line, and at the core y normal to {111}. The crystal's nearest neighbours are 2.56 Å apart. A Löwdin charge depends on its basis, and suits only a comparison of the two places.", "clean_core": {"period_ang": 8.35, "in_8.35_ang_of_line": {"rings_of_3_4_5_or_7_atoms": {"5": 4, "7": 8}, "atoms_without_their_four_usual_neighbours": {"In bonded to 1 In and 3 P": 4}}, "shortest_and_longest_bonds_ang": {"In–P": [2.5, 2.69], "In–In": [2.79, 2.79]}, "least_and_greatest_bond_angle_deg": [94, 139]}, "at_the_core": {"ang_from_the_core's_middle": 4.1, "side": "away from the extra half-plane (stretched)", "clean_site's_Voronoi_volume_percent_over_the_crystal's": 7.4, "clean_site's_neighbours": {"In": 4}, "electron's_potential_energy_at_the_clean_site_over_the_far_atoms'_eV": -0.09, "nearest_atoms": "4 In at 2.90–3.04 Å", "ang_off_its_site": 0.05, "host_atoms_that_moved_over_0.3_bonds": 0, "Lowdin_charge_e": 0.03, "moment_added_to_the_cell_muB": 0.0, "charge_correction_eV": 0.05, "atoms": ["Te 0.00 0.00 0.00", "In -1.62 0.76 -2.29", "In -0.08 -2.91 -0.02", "In -1.67 0.75 2.29", "In 2.93 0.79 -0.13", "P -0.25 -0.22 4.20", "In -0.73 4.16 0.16", "P -0.25 -0.22 -4.24", "P -1.89 3.26 -1.98", "P 3.70 -0.13 2.11", "P 1.15 -3.62 2.10", "P 1.15 -3.61 -2.15", "P 3.72 -0.13 -2.34", "P -2.13 3.22 2.13", "P -2.54 -3.63 -0.01", "P -3.96 -0.24 -2.12", "P -3.99 -0.27 2.07"]}, "in_the_perfect_crystal": {"nearest_atoms": "4 In at 2.86 Å", "ang_off_its_site": 0.0, "host_atoms_that_moved_over_0.3_bonds": 0, "Lowdin_charge_e": 0.07, "moment_added_to_the_cell_muB": 0.0, "charge_correction_eV": 0.06, "atoms": ["Te 0.00 0.00 0.00", "In -1.35 0.96 -2.33", "In -1.35 0.96 2.33", "In 2.69 0.96 0.00", "In 0.00 -2.86 0.00", "P 0.01 -0.01 -4.22", "P 0.01 -0.01 4.23", "P 3.66 -0.01 -2.13", "P 3.66 -0.01 2.13", "P 1.23 -3.45 2.13", "P 1.23 -3.45 -2.13", "P 2.43 3.47 0.00", "P -2.46 -3.45 0.00", "P -1.22 3.47 -2.11", "P -3.68 -0.01 2.11", "P -3.68 -0.01 -2.11", "P -1.22 3.47 2.11"]}}, "run_times": ["r²SCAN relaxation of the host alone in the dipole's cell, with a search for lower electronic states, in our DFT code (576 atoms): 53 s on one H100.", "a search of a defect's sites and shapes, with the learned potential PET-MAD, 2 runs (576 atoms): 162 to 185 s each on 16 vCPUs (AMD EPYC).", "r²SCAN relaxation of the defect in the dipole's cell, with a search for lower electronic states, in our DFT code, 15 runs (576 atoms): 54 to 182 s each on one H100.", "relaxations with a learned potential, and not DFT, 7 runs (576 atoms): 2 to 8 s each on one shared H100.", "HSE06 single point of the defect in the dipole's cell, with a search for lower electronic states, in our DFT code, 3 runs (576 atoms): 138 to 140 s each on one H100.", "HSE06 single point of the host alone in the dipole's cell, with a search for lower electronic states, in our DFT code (576 atoms): 114 s on one H100.", "r²SCAN relaxation of carriers that the clean core traps, in the dipole's cell, with a search for lower electronic states, in our DFT code (576 atoms): 54 s on one H100.", "HSE06 single point of carriers that the clean core traps, in the dipole's cell, with a search for lower electronic states, in our DFT code (576 atoms): 113 s on one H200.", "r²SCAN relaxation of carriers that the clean core traps, in the dipole's cell, with a search for lower electronic states, in our DFT code (576 atoms): 85 s on one H200.", "dielectric-dependent r²SCAN hybrid single point of the defect in the dipole's cell, with a search for lower electronic states, in our DFT code (576 atoms): 172 s on one H100.", "dielectric-dependent r²SCAN hybrid single point of the host alone in the dipole's cell, with a search for lower electronic states, in our DFT code (576 atoms): 139 s on one H200.", "r²SCAN relaxation of the host alone in the perfect supercell, with a search for lower electronic states, in our DFT code (576 atoms): 46 s on one H100.", "r²SCAN relaxation of the defect in the perfect supercell, with a search for lower electronic states, in our DFT code, 3 runs (576 atoms): 53 to 68 s each on one H100.", "HSE06 single point of the defect in the perfect supercell, with a search for lower electronic states, in our DFT code (576 atoms): 140 s on one H100.", "HSE06 single point of the host alone in the perfect supercell, with a search for lower electronic states, in our DFT code (576 atoms): 111 s on one H200.", "dielectric-dependent r²SCAN hybrid single point of the defect in the perfect supercell, with a search for lower electronic states, in our DFT code (576 atoms): 183 s on one H100.", "dielectric-dependent r²SCAN hybrid single point of the host alone in the perfect supercell, with a search for lower electronic states, in our DFT code (576 atoms): 148 s on one H200."]}